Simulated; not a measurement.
{"formula": "Mg3PN", "space_group": "P4/mbm", "property": "large polarons", "method": {"name": "r²SCAN, by Fröhlich's model and Feynman's solution of it, from the band masses, the Born charges and the vibrations at Γ", "program": "dft", "known_error": "In our tests on six simple semiconductors and halides, the electrons' coupling lay within 20% of the value that follows from measurements in five (listed by Devreese, arXiv:cond-mat/0004497) and was half of it in CuCl (whose measured phonon we took from memory), and holes, edges of d or f bands and compounds of Pb, Bi or Po weren't tested."}, "notes": ["Masses are in electron masses, at the polar phonons' energy from each band edge, and α is the Fröhlich coupling. The model leaves out short-range forces, which can trap a carrier whatever its α.", "The remaining notes are on the crystal's structure and ground state.", "The gap in r²SCAN is typically 20 to 30% too narrow, by our tests."], "values": {"electron_frohlich_coupling": 0.996, "electron_polaron_binding_meV": 49, "electron_polaron_mass_m_e": 0.38, "hole_frohlich_coupling": 1.16, "hole_polaron_binding_meV": 58, "hole_polaron_mass_m_e": 0.65, "mean_longitudinal_polar_phonon_meV": 49}, "structure": {"cell": {"a": 5.858, "c": 4.184}, "sites": [["Mg", "2a", 0, 0, 0], ["Mg", "4h", 0.2059, 0.7059, 0.5], ["P", "2d", 0, 0.5, 0], ["N", "2b", 0, 0, 0.5]], "relaxed_in": "r²SCAN", "starting_structure": "a calculated one from the Open Quantum Materials Database"}, "ground_state": {"method": "r²SCAN", "program": "dft", "energy_above_hull_meV_per_atom": 0, "magnetic_order": "none"}, "notes_on_the_results": {"notes": ["ε∞ is 7.74 and ε₀ is 31.4, and 1/ε∞ − 1/ε₀, as a mean over directions, is 0.0968. The longitudinal polar modes that screen most lie between 26 and 80 meV. One mean stands for them only roughly.", "Electrons, at Γ: the conductivity mass is 0.31, and α uses ⟨√m⟩² = 0.35, over 2 bands. Summed over the polar modes, α is 1.00, and with a mean phonon of 48 meV the length √(ħ/2mω) is 14.9 Å. The polaron is bound by 48.8 meV, and its mass is 0.38. With the band's anisotropy, the coupling is taken to add to the polaron's mass as α = 1.12 would in a round band. By direction and band, the masses run from about 0.18 to 1.0 or more, so one mass stands for them only roughly.", "Holes, at Γ: the conductivity mass is 0.52, and α uses ⟨√m⟩² = 0.50, over 2 bands. Summed over the polar modes, α is 1.16, and with a mean phonon of 49 meV the length √(ħ/2mω) is 12.5 Å. The polaron is bound by 57.5 meV, and its mass is 0.65. With the band's anisotropy, the coupling is taken to add to the polaron's mass as α = 1.32 would in a round band. By direction and band, the masses run from about 0.14 to 1.1 or more, so one mass stands for them only roughly."]}, "run_times": {"this_property": ["r²SCAN DFPT Γ-point phonons, permittivity and Born charges with their ground state (10 atoms, 175 k-points, further k-points of its own for the field's response): 24 s on 16 vCPUs (AMD EPYC).", "r²SCAN single point with band energies (10 atoms, 72 k-points, bands at 49 k-points): 8 s on 4 vCPUs (AMD EPYC).", "Together these used 6.9 vCPU-minutes."]}}